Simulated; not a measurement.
{"property": "adsorption energy", "adsorbate": "InMe3", "adsorbate_name": "trimethylindium", "adsorbate_formula": "C3H9In", "surface": "bare WC(0001), ending in W", "series": ["Adsorption of the compounds MMe3 on bare WC(0001), ending in W, changing the central atom M", "Adsorption of InMe3 on the bare close-packed faces of TiN, TaN and WC, changing the compound"], "definition": "The energy of the slab with one adsorbate, less those of the relaxed clean slab and the free adsorbate, so that a negative one means binding. It has no zero-point, thermal or spin–orbit term.", "method": "Plane-wave PAW DFT, with a dipole correction and Gaussian smearing of 0.2 eV, extrapolated to none. r²SCAN+rVV10 relaxed the slabs at a cutoff of 570 eV with a shifted 2×2 mesh, and their energies are single points with a Γ-centred 3×3 mesh. rev-vdW-DF2 and vdW-DF2 each relaxed the lowest structure and its references again, with no search of its own (so a looser form may be lower in it) and with the slab scaled to its own lattice, at 510 eV (570 for vdW-DF2). The free adsorbate is in a box, at Γ with 0.01 eV of smearing, relaxed from a conformer that the learned potential OrbMol chose. The DFT code's cutoffs are the middle of a smooth edge, and its single points have its search for lower electronic states. The slab's runs have no spin.", "slab": "The slab was cut from the bulk crystal, with 7 atomic layers, and W outermost on both sides. The lowest 3 are held at the bulk's places. Its cell has 48 W and 36 C, and one adsorbate on one side, which is 1.14 per nm².", "search": "The learned potential PET-MAD with D3 and another learned potential proposed poses from 240 starts and 48 further moves. DFT took a few steps in 16 trials, and went on to relax 4. The search was for the whole molecule, and didn't look for its reactions, whose products may lie much lower. Starts were put in contact, so a barrier may lie between the gas and a structure here.", "known_errors": "Against 5 measured energies of small molecules on RuO₂, IrO₂ and TiN, r²SCAN+rVV10 failed our check. It missed them by 0.47 eV on average (41% of their mean), mostly binding too strongly. The other methods' errors in the energies were 31% in rev-vdW-DF2, 17% in vdW-DF2 and 36% in RPBE. None of those adsorbates split or took the slab's atoms. Against the RPA on its own structures, on Cu, Ru, Mo and TiN, r²SCAN+rVV10 bound molecules more strongly by 0.42 eV on average (44%, in 38 cases), and atoms and radicals by 0.45 eV (12%, in 17). rev-vdW-DF2 did so by 21% and 13%. In 70 random cases, two searches that were at least as thorough as this one differed by over 0.05 eV in five (by up to 1.2 eV, or about 50%), and in a sixth only one of them found a minimum with the molecule whole. So a lower structure is missed in a few per cent or more. In 25 cases, 1.3 to 2 times the area moved the energy by 0.02 eV on average (1%), and 0.19 at most. On ten metallic faces two more held layers moved CO's and O's energies by 0.06 eV on average (2%), and by 0.13 at most.", "outcome": "No start stayed whole when DFT relaxed it, even one that began with no bond to the surface, so there is no value for the whole adsorbate. The rest is for the lowest product of those starts or of the same at other sites, which needn't be the lowest that there is.", "energy_of_that_product_eV": {"r²SCAN+rVV10": -5.01, "rev-vdW-DF2": -4.6, "vdW-DF2": -3.02}, "agreement": "The 3 functionals agree on the sign. They span 1.99 eV, or 40% of r²SCAN+rVV10's value.", "in_r²SCAN+rVV10": {"geometry": {"about": "A bond here is a distance within 0.4 Å of the sum of two covalent radii, or 0.3 Å with H.", "binding": "It is split into CH3In (bonded to the surface's W) and 2 × CH3 (bonded to the surface's W). Within the adsorbate 2 In–C bonds opened.", "bonds_to_the_surface": {"adsorbate In (which had bonds to 3 C) to surface W (which had 3 C among its neighbours)": {"ang": [2.64, 3.1, 3.43], "bond_index_ICOBI": [0.77, 0.31, null]}, "adsorbate C (which had bonds to 3 H and 1 In) to surface W (which had 3 C among its neighbours)": {"ang": [2.32, 2.33, 2.33, 2.33, 2.33, 2.34], "bond_index_ICOBI": [0.36, 0.36, 0.35, 0.35, 0.35, 0.34]}, "adsorbate H (which had bonds to 1 C) to surface W (which had 3 C among its neighbours)": {"ang": [2.17, 2.17, 2.17, 2.18, 2.18, 2.19], "bond_index_ICOBI": [0.07, 0.06, 0.06, 0.06, 0.06, 0.06]}}, "height_of_its_lowest_C_over_the_outermost_W_ang": 1.6, "its_most_changed_bonds_free_and_adsorbed_ang": {"C–H": [[1.089, 1.129], [1.089, 1.127], [1.09, 1.128], [1.093, 1.129]]}, "largest_move_in_the_slab_but_for_H_ang": {"W": 0.05}, "shortest_distance_to_its_periodic_images_ang": 3.21}, "rVV10's_term_within_the_whole_eV": -0.72, "bader_charges_e": {"net_on_the_adsorbate's_atoms": -1.18, "at_its_closest_bonds_before_and_after": {"adsorbate C (which had bonds to 3 H and 1 In)": [-0.38, -0.62], "adsorbate H (which had bonds to 1 C)": [-0.01, 0.01], "adsorbate In (which had bonds to 3 C)": [1.23, 0.37], "surface W (which had 3 C among its neighbours)": [0.72, 0.7]}}, "dipole_of_the_free_adsorbate_debye": 0.01, "work_function_clean_and_covered_eV": [5.17, 3.93], "d_band_centre_of_the_clean_site_from_the_fermi_level_eV": {"W": 0.42}, "other_relaxed_structures": [{"binding": "It is split into C2H6In (bonded to the surface's W) and CH3 (bonded to the surface's W). Within the adsorbate 1 In–C bond opened.", "energy_from_the_same_zero_eV": -3.8}], "structure": {"about": "In Å, from the slab's nearest atom, with z along the outward normal.", "cell_ang": [[10.071, 0.0, 0.0], [-5.035, 8.721, 0.0], [0.0, 0.0, 29.0]], "adsorbate": ["In -5.85 2.24 2.43", "C -3.34 5.84 1.60", "H -2.84 4.94 2.06", "H -4.37 5.84 2.07", "H -2.83 6.71 2.08", "C -0.84 1.46 1.59", "H -0.32 2.35 2.07", "H -0.33 0.58 2.07", "H -1.86 1.47 2.07", "C -6.82 1.42 4.18", "H -6.79 2.13 5.01", "H -7.86 1.20 3.94", "H -6.32 0.50 4.47"], "nearest_atoms_of_the_slab": ["W 0.00 0.00 0.00", "W -2.51 4.37 -0.01", "W -2.54 1.47 0.00", "W 0.01 2.94 0.00", "W -2.51 7.30 0.00", "W -5.05 5.84 -0.01", "W -5.00 2.94 0.03", "C -0.84 1.46 -1.35", "C -3.35 5.82 -1.36", "W -7.57 1.43 -0.02", "W -5.04 -0.02 -0.02", "W 0.01 5.82 -0.02", "W -2.52 -1.46 -0.03", "W -7.54 4.37 -0.01", "C -5.87 1.47 -1.35"]}}, "as_the_other_functionals_relaxed_it": {"rev-vdW-DF2": {"lattice_longer_by_percent": 0.3, "bond_from_its_In_to_W_ang": 2.66}, "vdW-DF2": {"lattice_longer_by_percent": 2.4, "bond_from_its_In_to_W_ang": 2.74}}, "orbital_levels_from_the_vacuum_eV": {"about": "An empty level within 1.2 eV of the vacuum is left out.", "r²SCAN+rVV10": {"free_adsorbate": {"highest_filled": -6.04, "lowest_empty": -1.29}}}, "runs_below": "They are those on the slab with its adsorbate, and any that ran out of memory. The references' had like inputs, and are left out with their warnings. The first steps were stopped after six on purpose, which the DFT code can call a failure.", "run_times": ["relaxations with a learned potential, and not DFT (97 atoms): 24 s on one shared H100.", "search for poses with the learned potential PET-MAD-S 1.6.0 and D3 (97 atoms): 1,658 s on 16 vCPUs (AMD EPYC).", "r²SCAN+rVV10 first steps from several poses in the DFT code, 4 runs (97 atoms): 551 to 1,416 s each on 8 vCPUs (AMD EPYC, Intel Xeon).", "r²SCAN+rVV10 relaxation, 4 runs (97 atoms): 554 to 1,600 s each on 8 vCPUs (AMD EPYC, Intel Xeon).", "r²SCAN+rVV10 single point, 2 runs (97 atoms): 435 to 1,698 s each on 8 vCPUs (Intel Xeon).", "rev-vdW-DF2 relaxation (97 atoms): 865 s on 8 vCPUs (Intel Xeon).", "rev-vdW-DF2 single point (97 atoms): 242 s on 8 vCPUs (Intel Xeon).", "vdW-DF2 relaxation (97 atoms): 812 s on 8 vCPUs (Intel Xeon).", "vdW-DF2 single point (97 atoms): 270 s on 8 vCPUs (Intel Xeon)."]}